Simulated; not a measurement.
{"formula": "ThIrSi3", "space_group": "I4mm", "property": "plasma frequency and Fermi velocity", "method": {"name": "r²SCAN", "program": "The DFT code and BoltzTraP2 26.3.1", "known_error": "In our tests on 28 metals, its plasma frequencies missed the measured ones by 13% in the median and were mostly too high, most of all in the magnets Fe and FeSn, at 1.7 and 2.6 times the measured."}, "notes": ["BoltzTraP2 interpolated the bands from 210 irreducible k-points. The sums over the Fermi surface are at 300 K, without spin–orbit coupling. The plasma frequency is Drude's, unscreened. All electrons are taken to have one mean free path λ, which isn't calculated. Correlations that make electrons heavier are left out."], "structure": {"cell": {"a": 4.269, "c": 9.719}, "sites": [["Th", "2a", 0, 0, 0], ["Ir", "2a", 0, 0, 0.3429], ["Si", "2a", 0, 0, 0.5875], ["Si", "4b", 0, 0.5, 0.234]], "relaxed_in": "r²SCAN", "starting_structure": "a calculated one from the Materials Project"}, "values": {"plasma_frequency_eV": 3.77, "rms_fermi_velocity_1e5_m_per_s": 5.26, "resistivity_times_mean_free_path_1e-16_ohm_m2": 20.0, "lowest_plasma_frequency_eV": 2.77, "highest_plasma_frequency_eV": 4.17, "resistivity_times_mean_free_path_along_best_axis_1e-16_ohm_m2": 17.3, "resistivity_times_mean_free_path_along_worst_axis_1e-16_ohm_m2": 29.4}, "ground_state": {"method": "r²SCAN", "program": "dft", "energy_above_hull_meV_per_atom": 0, "magnetic_order": "none"}, "notes_on_the_results": {"notes": ["The plasma frequency is 4.17 eV in the ab plane and 2.77 along c, with a root mean square of 3.77.", "The resistivity times λ is 17.3 × 10⁻¹⁶ Ω m² in the ab plane and 29.4 along c, with a harmonic mean of 20.0."]}, "run_times": {"this_property": ["r²SCAN single point with band energies, 3 runs (5 atoms, 512 k-points): from 12 s (bands at 89 k-points) to 18 s (bands at 320 k-points) on 4 vCPUs (AMD EPYC), summing to 47 s.", "BoltzTraP2, band interpolation and Boltzmann transport, 2 runs (5 atoms, 3 bands): 6 s (210 irreducible k-points) and 7 s (89 irreducible k-points) on 4 vCPUs (Intel Xeon).", "Together these used 4.0 vCPU-minutes."]}}